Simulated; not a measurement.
{"formula": "Ca2Ag17", "space_group": "R-3m", "property": "optical response and colour of a metal", "method": {"name": "r²SCAN", "program": "dft", "known_error": "In our tests on 21 metals, its reflectance near 633 nm missed the measured one by 4 percentage points in the median, but by 19 to 28 in copper, TiN and AuAl₂, and in an earlier test by 38 in VN."}, "notes": ["The spectrum is that of independent particles, without local fields or spin–orbit coupling. The free electrons' damping isn't calculated, but taken as 0.1 eV. The transitions between bands are smeared by 0.1 eV, and their lifetimes, which would smooth peaks and dips, are left out.", "A reflectance is a flat surface's at normal incidence, and the colour is that of its mirror reflection in daylight. They and ε are means over polarisations. The film is free-standing and has that mean ε, and the sunlight is AM1.5G. The sphere is far smaller than the wavelength, and a value for a range is a mean over photon energy.", "r²SCAN puts the filled d bands of Ag too high, so any transitions from them begin too low, in a true metal by some tenths of an eV.", "The lowest plasmon is taken as the first energy at which ε₁ rises through zero with an ε₂ under 2, or under 5 if that zero is sharp. The strongest peak of energy loss can lie far higher."], "values": {"unscreened_plasma_energy_of_free_electrons_eV": 5.93, "least_unscreened_plasma_energy_over_polarisations_eV": 5.62, "polarisation_of_plasmon_and_onset": "along c", "lowest_plasmon_eV": 3.4, "interband_onset_eV": null, "width_of_clear_window_above_plasmon_eV": 0.0, "reflectance_percent": {"450 nm": 82, "550 nm": 88, "633 nm": 90, "650 nm": 90}, "permittivity_at_633_nm": {"ε1": -17, "ε2": 3.8}, "interband_ε2": {"0.5 eV": 78, "0.75 eV": 43, "1 eV": 33, "1.25 eV": 13, "1.5 eV": 7.1, "2 eV": 3.2, "3 eV": 1.2, "5 eV": 4.2}, "plasmonic_quality_−ε1/ε2_at_633_nm": 4.3, "colour_CIELAB": {"L*": 95, "a*": -1, "b*": 4, "C*": 4}, "sunlight_absorbed_by_an_opaque_piece_percent": 13, "daylight_through_a_10_nm_film_percent": 53, "width_of_hyperbolic_range_eV": 0.0, "absorption_of_a_small_sphere_in_water_um2_per_um3": {"400 to 700 nm": 57, "700 to 1350 nm": 1.3}, "mean_interband_ε2_from_800_to_2500_nm": 31}, "structure": {"cell": {"a": 9.553, "c": 14.081}, "sites": [["Ca", "6c", 0, 0, 0.3403], ["Ag", "6c", 0, 0, 0.099], ["Ag", "9d", 0.5, 0, 0.5], ["Ag", "18f", 0.3021, 0, 0], ["Ag", "18h", 0.1656, 0.8344, 0.4858]], "relaxed_in": "r²SCAN", "starting_structure": "a calculated one from the Alexandria database"}, "ground_state": {"method": "r²SCAN", "program": "dft", "energy_above_hull_meV_per_atom": 18, "magnetic_order": "none"}, "notes_on_the_results": {"notes": ["The free electrons' plasma energy is 5.93 eV (5.6 across c and 6.5 along c). The plasmon is given for light polarised along c, where the crystal conducts best. With the transitions between bands, the lowest plasmon lies at 3.40 eV, where that polarisation's ε₁ rises through zero and ε₂, with the free electrons' part, is 1.9. By axis, the lowest plasmons are: 7.55 eV (a zero at 3.44 eV is too damped) across c and 3.40 eV along c.", "Up to 8 eV, the mean ε₂ of the transitions between bands has a local peak of 5.3 at 4.3 eV. For light polarised along c, the ε₂ of the transitions between bands is already over 1 at 0.3 eV, the lowest energy that is looked at, so no onset is given. But it falls under 1 higher up. Counting only energies below 5 eV, it stays there longest from 2.74 eV, and that stretch ends at 3.24 eV. It is over 1 at the plasmon, so no clear window, in which it would stay under 1, opens there.", "At 633 nm, depending on the polarisation, it reflects 88% across c and 94% along c, a contrast of 5 points by the unrounded values.", "Between 0.5 and 5 eV, a small sphere of it in water absorbs with its most prominent peak at 3.01 eV, where its cross-section for each volume is 262 μm² per μm³ and ε is −3.4 + 0.91i. The sphere's plasmon needs ε₁ near −3.5 and a small ε₂.", "From 4.09 eV to 4.28 eV, ε₁ is negative for one polarisation and positive for another, and that is the widest of several such stretches. But to count as hyperbolic it has to be larger in size than ε₂ in both, and no such range is 0.05 eV wide. Within that stretch it comes nearest at 4.23 eV, where ε is −0.27 + 4.9i across c and 0.34 + 5.8i along c."]}, "run_times": {"this_property": ["r²SCAN single point with independent-particle optics (19 atoms, 175 k-points, 290 bands, k·p interpolation between the k-points): 9.9 min on 4 vCPUs (Intel Xeon)."]}}